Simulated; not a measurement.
{"formula": "MnTe2S6", "space_group": "C2/m", "property": "effective masses", "method": {"name": "r²SCAN+rVV10 without spin–orbit coupling or phonons, as the bare bands' conductivity masses, averaged over each edge's carriers at 300 K", "program": "The DFT code and BoltzTraP2 26.3.1", "known_error": "We have no test on magnets, whose masses depend strongly on the functional."}, "notes": ["A carrier's mass is the harmonic mean over directions.", "The distance to the next band is the least at one k-point, among the states within 0.1 eV of the edge.", "The moments are held in their order, which a real crystal may have lost at 300 K. Another order, even of nearly the same energy, can halve or double a heavy mass.", "The remaining notes are on the crystal's structure and ground state.", "r²SCAN+rVV10 can choose the wrong magnetic order, or give one to a crystal that really has none."], "caution": "Some of these results are doubtful; see the notes after them.", "values": {"electron_mass_mₑ": 2.3, "electron_masses_by_direction_mₑ": {"along b": 0.98, "at 12° from [101]": 4.9, "at 5° from [10−1]": 11}, "electron_density_of_states_mass_mₑ": 6.7, "effective_density_of_conduction_states_at_300_K_per_cm3": 4.3e+20, "distance_to_the_next_conduction_band_of_its_spin_eV": 0.41, "hole_mass_mₑ": 0.4, "hole_masses_by_direction_mₑ": {"at 10° from the normal to the ab plane": 0.17, "at 10° from a": 1.1, "along b": 1.2}, "hole_density_of_states_mass_mₑ": 0.54, "effective_density_of_valence_states_at_300_K_per_cm3": 1e+19, "distance_to_the_next_valence_band_of_its_spin_eV": 0.46}, "structure": {"cell": {"a": 11.765, "b": 3.617, "c": 10.646, "beta": 114.26}, "sites": [["Mn", "2a", 0, 0, 0], ["Te", "4i", 0.3439, 0, 0.6807], ["S", "4i", 0.0247, 0, 0.7966], ["S", "4i", 0.3275, 0, 0.3898], ["S", "4i", 0.3525, 0, 0.9205]], "relaxed_in": "r²SCAN+rVV10", "starting_structure": "a calculated one from the Alexandria database"}, "ground_state": {"method": "r²SCAN+rVV10", "program": "dft", "energy_above_hull_meV_per_atom": 81, "magnetic_order": "antiferromagnetic"}, "notes_on_the_results": {"notes": ["The gap of these bands, 0.14 eV, is well under HSE06's, 0.25, but HSE06 can overstate the gaps of such compounds, so either may be the nearer.", "The real crystal may be a metal, without these band edges.", "The magnetic cell is twice as large as the crystal's primitive cell. That folds the bands, so the next band can be the same one, brought from another wavevector.", "The remaining notes are on the crystal's structure and ground state.", "Calculated moments can open a gap as narrow as this crystal's in one that is really a metal, as r²SCAN's do in TaSe₂, though a real gap may also be wider."]}, "run_times": {"this_property": ["r²SCAN+rVV10 single point with band energies, 7 runs (18 atoms, 294 k-points, spin-polarised): from 15 s (bands at 1 k-point) to 87 s (bands at 320 k-points) on 16 vCPUs (AMD EPYC), summing to 7.0 min.", "BoltzTraP2, band interpolation and Boltzmann transport (18 atoms, 10 bands, 805 irreducible k-points): 26 s on 4 vCPUs (AMD EPYC).", "Together these used 1.9 vCPU-hours."]}}